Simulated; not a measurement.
{"formula": "BaZnAlGe2", "space_group": "I-4m2", "property": "electric field gradients and quadrupole couplings", "method": {"name": "r²SCAN", "program": "dft", "known_error": "In our tests on 74 crystals, 83 quadrupole couplings of various elements lay typically 10% from the measured ones, and within 25% four times in five, though small ones can be far off."}, "notes": ["The gradients are for atoms at rest. Vzz is the tensor's principal value of largest size. A coupling is the size of eQVzz/h, for the isotope's tabulated quadrupole moment Q (Stone, IAEA, INDC(NDS)-0833, 2021)."], "caution": "Some of these results are doubtful; see the notes after them.", "values": {"sites": {"Ba": {"Vzz_1e21_V_per_m2": 2.2, "asymmetry": 0.0, "isotope": "137Ba", "quadrupole_coupling_size_MHz": 12.6, "highest_NQR_line_MHz": 6.29}, "Zn": {"Vzz_1e21_V_per_m2": -0.42, "asymmetry": 0.0, "isotope": "67Zn", "quadrupole_coupling_size_MHz": 1.23, "highest_NQR_line_MHz": 0.369}, "Al": {"Vzz_1e21_V_per_m2": -0.16, "asymmetry": 0.0, "Vzz_axis": "along c", "isotope": "27Al", "quadrupole_coupling_size_MHz": 0.554, "highest_NQR_line_MHz": 0.166}, "Ge": {"Vzz_1e21_V_per_m2": 4.81, "asymmetry": 0.29, "isotope": "73Ge", "quadrupole_coupling_size_MHz": 22.8, "highest_NQR_line_MHz": 3.78}}}, "structure": {"cell": {"a": 4.231, "c": 12.809}, "sites": [["Ba", "2a", 0, 0, 0], ["Zn", "2c", 0, 0.5, 0.25], ["Al", "2d", 0, 0.5, 0.75], ["Ge", "4e", 0, 0, 0.3671]], "relaxed_in": "r²SCAN", "starting_structure": "a calculated one from the Alexandria database"}, "ground_state": {"method": "r²SCAN", "program": "dft", "energy_above_hull_meV_per_atom": 53, "magnetic_order": "none"}, "notes_on_the_results": {"notes": ["By Löwdin's projections, Al's p orbital along the axis of Vzz holds 0.67 electrons, and the two across it 0.73 each on average. These counts move charge from anions to cations, so they compare only between sites with like neighbours, and to about 0.03 electron. In our tests an imbalance of under 0.2 electron followed the gradient poorly.", "At Ba, Zn and Ge, a coarser mesh of k-points may change the gradient by up to a quarter, or by 0.04 × 10²¹ V/m² where it is small."]}, "run_times": {"this_property": ["r²SCAN single point with electric field gradients (5 atoms, 4,000 k-points): 14 s on 16 vCPUs (AMD EPYC).", "r²SCAN single point with electric field gradients (5 atoms, 1,728 k-points): 23 s on 4 vCPUs (AMD EPYC).", "r²SCAN single point (5 atoms, 800 k-points): 18 s on 4 vCPUs (AMD EPYC).", "Together these used 6.5 vCPU-minutes."]}}